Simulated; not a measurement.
{"formula": "CuAuIn2Se4", "space_group": "I-42m", "property": "band gap", "method": {"name": "HSE06, without phonons or spin–orbit coupling, but for the values that name the coupling", "program": "dft", "known_error": "In our tests on 80 compounds of Cu or Ag, HSE06 missed the measured gap by 0.35 eV on average, and was usually too narrow."}, "notes": ["The change that spin–orbit coupling makes to the gap is from HSE06 made self-consistent with it.", "The remaining notes are on the crystal's structure and ground state.", "r²SCAN+rVV10 puts Cu's and Ag's filled d levels too high, so such a compound's gap is typically 0.6 to 1.1 eV too narrow, and can close."], "caution": "Some of these results are doubtful; see the notes after them.", "structure": {"cell": {"a": 5.918, "c": 11.695}, "sites": [["Cu", "2a", 0, 0, 0], ["Au", "2b", 0, 0, 0.5], ["In", "4d", 0, 0.5, 0.25], ["Se", "8i", 0.2353, 0.2353, 0.1159]], "relaxed_in": "r²SCAN+rVV10", "starting_structure": "a calculated one from the Alexandria database"}, "values": {"band_gap_eV": 0.23, "gap_type": "direct", "valence_top_at": "Γ", "conduction_bottom_at": "Γ", "least_direct_gap_eV": 0.23, "band_gap_with_spin_orbit_eV": 0.17, "least_direct_gap_with_spin_orbit_eV": 0.17}, "ground_state": {"method": "r²SCAN+rVV10", "program": "dft", "energy_above_hull_meV_per_atom": 55, "band_gap_eV": 0.0, "band_gap_with_spin_orbit_eV": 0.0, "magnetic_order": "none"}, "notes_on_the_results": {"notes": ["In so narrow a gap the coupling may have inverted the bands, which this calculation doesn't check."]}, "run_times": {"this_property": ["HSE06 single point with band energies, 3 runs (8 atoms, 75 k-points, bands at 3 k-points): 41 to 50 s each on 16 vCPUs (AMD EPYC), summing to 2.2 min.", "HSE06 single point (8 atoms, 75 k-points): 28 s on 16 vCPUs (AMD EPYC).", "HSE06+SOC single point with band energies, 3 runs (8 atoms, 75 k-points): from 3.6 min (bands at 1 k-point) to 4.0 min (bands at 3 k-points) on 32 vCPUs (AMD EPYC), summing to 11 min.", "Together these used 6.8 vCPU-hours."]}}